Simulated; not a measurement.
{"formula": "La2Ni2Zn", "space_group": "P4/mbm", "property": "plasma frequency and Fermi velocity", "method": {"name": "r²SCAN", "program": "The DFT code and BoltzTraP2 26.3.1", "known_error": "In our tests on 28 metals, its plasma frequencies missed the measured ones by 13% in the median and were mostly too high, most of all in the magnets Fe and FeSn, at 1.7 and 2.6 times the measured."}, "notes": ["BoltzTraP2 interpolated the bands from 255 irreducible k-points. The sums over the Fermi surface are at 300 K, without spin–orbit coupling. The plasma frequency is Drude's, unscreened. All electrons are taken to have one mean free path λ, which isn't calculated. Correlations that make electrons heavier are left out."], "caution": "The crystal's structure or ground state is in some doubt; see the notes after the results.", "values": {"plasma_frequency_eV": 3.58, "rms_fermi_velocity_1e5_m_per_s": 4.08, "resistivity_times_mean_free_path_1e-16_ohm_m2": 16.5, "lowest_plasma_frequency_eV": 3.36, "highest_plasma_frequency_eV": 3.99, "resistivity_times_mean_free_path_along_best_axis_1e-16_ohm_m2": 12.8, "resistivity_times_mean_free_path_along_worst_axis_1e-16_ohm_m2": 19.3}, "structure": {"cell": {"a": 7.379, "c": 3.88}, "sites": [["La", "4g", 0.1821, 0.6821, 0], ["Ni", "4h", 0.3818, 0.8818, 0.5], ["Zn", "2b", 0, 0, 0.5]], "relaxed_in": "r²SCAN", "starting_structure": "a calculated one from the Alexandria database"}, "ground_state": {"method": "r²SCAN", "program": "dft", "energy_above_hull_meV_per_atom": 25, "magnetic_order": "none"}, "notes_on_the_results": {"notes": ["The plasma frequency is 3.36 eV in the ab plane and 3.99 along c, with a root mean square of 3.58. On their own k-mesh, these sums have 0.62 states per eV and atom at the Fermi level.", "The resistivity times λ is 19.3 × 10⁻¹⁶ Ω m² in the ab plane and 12.8 along c, with a harmonic mean of 16.5.", "The remaining notes are on the crystal's structure and ground state.", "Another structure of this formula, one from the Materials Project in space group Immm, lies 22 meV per atom below the crystal."]}, "run_times": {"this_property": ["r²SCAN single point with band energies (10 atoms, 216 k-points, bands at 48 k-points): 36 s on 4 vCPUs (Intel Xeon).", "r²SCAN single point with band energies, 4 runs (10 atoms, 216 k-points): from 10 s (bands at 255 k-points) to 51 s (bands at 320 k-points) on 16 vCPUs, summing to 1.8 min.", "BoltzTraP2, band interpolation and Boltzmann transport, 3 runs (10 atoms, 10 bands): from 3 s (48 irreducible k-points) to 6 s (110 irreducible k-points) on 4 vCPUs (AMD EPYC), summing to 14 s.", "Together these used 32 vCPU-minutes."]}}